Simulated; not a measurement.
{"formula": "Bi2Ti4O11", "space_group": "C2/c", "property": "point defect", "of": {"defect": "interstitial Ti"}, "method": {"name": "HSE06 supercell at one k-point, with the atoms held where r²SCAN left them after a search in PBEsol, and corrected for its size", "program": "VASP 6.6.1, with our DFT code for the band gap and the permittivities, and pydefect 0.10.1 for the correction"}, "notes": ["Charges from +4 to 0 were calculated, in a supercell of 102 atoms whose images lie 9.3 Å apart. There, at one mean-value k-point, away from Γ, VASP relaxed 15 defect structures with PBEsol, and then, with r²SCAN, the best at each charge that the defect held. A relaxation stops, often at its first step in the second functional, once it is predicted to gain under 4 meV more in the first or 8 meV in the second, and that gain is counted. One that runs out of steps may have up to 50 meV left. The size correction (after Kumagai and Oba) uses a static permittivity of 28 to 72 by axis.", "VASP then ran HSE06 on six of the defect's structures and on the perfect cell, with the atoms held. Those are the states that were stable in r²SCAN or might become so, with any other spin that lay lowest in PBEsol but that neither of the two could hold, and the hybrid hasn't tested any other charge. The valence-band top is the perfect cell's highest level, moved by r²SCAN's step from its k-point to the true top, and the gap of 3.6 eV is HSE06's by our DFT code. These values leave out spin–orbit coupling, which hardly changes the ground state's gap.", "Each charge's spin was chosen at a k-point that splits degenerate levels, and in PBEsol unless another came close there, so a higher one may be the true one. Only its likeliest places were calculated, so a lower one may have been missed. Only the nearest neighbours are listed, so longer bonds may be left out.", "In such a compound of Bi and Ti, HSE06's gap may be too wide as well as too narrow, and the levels' depths err with it."], "caution": "Some of these results are doubtful; see the notes after them.", "values": {"host_band_gap_eV": 3.6, "stable_charges": null, "transition_levels": [{"charges": "+4/0", "above_valence_band_eV": null, "below_conduction_band_eV": null}]}, "structure": {"cell": {"a": 14.673, "b": 3.805, "c": 15, "beta": 93.01}, "sites": [["Bi", "8f", 0.1788, 0.1717, 0.3197], ["Ti", "8f", 0.0522, 0.2508, 0.6403], ["Ti", "8f", 0.1464, 0.26, 0.0171], ["O", "4e", 0, 0.7718, 0.25], ["O", "8f", 0.054, 0.2496, 0.9254], ["O", "8f", 0.0786, 0.2519, 0.1285], ["O", "8f", 0.1376, 0.2469, 0.5345], ["O", "8f", 0.1839, 0.259, 0.7228], ["O", "8f", 0.2308, 0.2335, 0.9171]], "relaxed_in": "r²SCAN", "starting_structure": "a measured one from the Crystallography Open Database"}, "ground_state": {"method": "r²SCAN", "program": "our DFT code", "energy_above_hull_meV_per_atom": 0, "magnetic_order": "none"}, "notes_on_the_results": {"notes": ["As the Fermi level rises through the gap, the defect's charge seems to go from +4 to 0. (+4/0) isn't settled: at a charge of +2, a further electron may well be held like the one before it, but this method can't show by how much. The charge of 0 may not be stable at all, since the state at a charge of +2 may lie lower. No negative state was found to be stable in the gap.", "Counting from the valence-band top, the study from r²SCAN's energies, in the same gap, has (+4/0) at 3.16 eV.", "At a charge of +4, it has 5 O at 1.80 to 2.18 Å, and 2 Bi atoms have moved 0.9 to 1.1 Å away from it. At a charge of 0, it has 4 O at 2.00 to 2.03 Å.", "Where Ti has a partly filled d or f shell, its levels are less sure, since its structures and spins come from semilocal functionals, and a hybrid too can misplace such a shell. No run was made at a negative charge, since the search stops where PBEsol shows no level of the defect's own for more electrons, so such a state isn't ruled out.", "These further numbers aren't settled. By HSE06's own states, at +4, +3, +2, +1 and 0, (+4/0) lies 0.28 eV below the conduction-band bottom, and (+3/+2) lies 0.15 eV inside the conduction band.", "The remaining notes are on the crystal's structure and ground state.", "Without spin–orbit coupling, a wide gap in r²SCAN of an oxide of Bi is typically within about 10% of the measured edge of absorption."], "on_the_method": {"known_error": "This sort of defect wasn't checked systematically, but donors' levels deeper than 0.1 eV were 0.3 eV from measured ones on average, and anion vacancies' 0.5 eV."}}, "run_times": {"this_property": ["Our DFT code, r²SCAN single point (34 atoms, 24 k-points): 19 s on 4 vCPUs (AMD EPYC).", "Our DFT code, HSE06 single point with band energies (34 atoms, 24 k-points, bands at 3 k-points): 5.1 min on 16 vCPUs (AMD EPYC).", "Our DFT code, r²SCAN single point with band energies (34 atoms, 54 k-points, bands at 4 k-points): 12 s on 16 vCPUs (AMD EPYC).", "Our DFT code, r²SCAN DFPT Γ-point phonons, permittivity and Born charges with their ground state (34 atoms, 48 k-points, further k-points of its own for the field's response): 2.9 min on 16 vCPUs (AMD EPYC).", "Our DFT code, r²SCAN DFPT Γ-point phonons with their ground state (34 atoms, 150 k-points): 6.1 min on 16 vCPUs (AMD EPYC).", "pydefect, finite-size charge corrections, 30 runs: 2 to 11 s each on 4 vCPUs, summing to 99 s.", "Its runs, timed or not, include those on the perfect crystal, and the semilocal search for the defect's structures."]}}